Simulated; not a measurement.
{"series": "Defects between the atoms in 3C-SiC, at a charge of +5, as scatterers of heat", "what_changes": "the guest", "about": "These values are gathered from the members' own records, and the series may have further members that aren't given here. A pair of members is compared in the methods that have both. The methods disagree on it if two put it in opposite orders, each by more than any stated margin, and it's otherwise too close to tell if one is within that margin. Signs are counted likewise. A percentage is null where the mean size is within the margin. Agreement between methods doesn't show that they're right.", "quantities": [{"quantity": "the thermal resistivity that 1e20 defects per cm³ add at 300 K, in m K/kW", "methods_and_checks": ["Each value is from VASP's force constants in that method, our T-matrix for one defect, and phono3py's Boltzmann equation, with our own sum over the three lowest branches. HSE06 and PBEsol take part of their force constants from r²SCAN, so the three aren't independent. Scattering by free carriers is left out, and for dopants that give them the measured added resistivity is typically four times r²SCAN's. For other impurities r²SCAN's is typically off by a factor of 1.6, either way. Both missed our pass mark of 1.5. Defects nearly always lower the conductivity, so the tally of signs says little here."], "members": [{"member": "P", "r²SCAN": 2.15, "HSE06": 2.1, "PBEsol": 2.39}, {"member": "As", "r²SCAN": 3.84, "HSE06": 3.79, "PBEsol": 4.25}], "agreement": {"all methods": {"on_each_member's_sign": {"agree": 2, "disagree": 0}, "on_each_pair's_order": {"agree": 1, "disagree": 0}}, "HSE06 against r²SCAN": {"on_each_member's_sign": {"agree": 2, "disagree": 0}, "on_each_pair's_order": {"agree": 1, "disagree": 0}, "mean_difference": -0.05, "mean_absolute_difference_as_percent_of_the_mean_size": 1.7, "mean_absolute_difference_in_changes_between_members_as_percent_of_their_mean_size": 0.0}, "PBEsol against r²SCAN": {"on_each_member's_sign": {"agree": 2, "disagree": 0}, "on_each_pair's_order": {"agree": 1, "disagree": 0}, "mean_difference": 0.325, "mean_absolute_difference_as_percent_of_the_mean_size": 10.9, "mean_absolute_difference_in_changes_between_members_as_percent_of_their_mean_size": 10.1}}}, {"quantity": "the fall in the conductivity, as a mean over directions, at 300 K with 1e20 defects per cm³, in per cent", "methods_and_checks": ["Each value is from VASP's force constants in that method, our T-matrix for one defect, and phono3py's Boltzmann equation, with our own sum over the three lowest branches. HSE06 and PBEsol take part of their force constants from r²SCAN, so the three aren't independent. Scattering by free carriers is left out, and for dopants that give them the measured added resistivity is typically four times r²SCAN's. For other impurities r²SCAN's is typically off by a factor of 1.6, either way. Both missed our pass mark of 1.5. Defects nearly always lower the conductivity, so the tally of signs says little here."], "members": [{"member": "P", "r²SCAN": 50.6, "HSE06": 52.1, "PBEsol": 52.5}, {"member": "As", "r²SCAN": 64.7, "HSE06": 66.2, "PBEsol": 66.3}], "agreement": {"margin": 1.0, "all methods": {"on_each_member's_sign": {"agree": 2, "disagree": 0}, "on_each_pair's_order": {"agree": 1, "disagree": 0}}, "HSE06 against r²SCAN": {"on_each_member's_sign": {"agree": 2, "disagree": 0}, "on_each_pair's_order": {"agree": 1, "disagree": 0}, "mean_difference": 1.5, "mean_absolute_difference_as_percent_of_the_mean_size": 2.6, "mean_absolute_difference_in_changes_between_members_as_percent_of_their_mean_size": 0.0}, "PBEsol against r²SCAN": {"on_each_member's_sign": {"agree": 2, "disagree": 0}, "on_each_pair's_order": {"agree": 1, "disagree": 0}, "mean_difference": 1.75, "mean_absolute_difference_as_percent_of_the_mean_size": 3.0, "mean_absolute_difference_in_changes_between_members_as_percent_of_their_mean_size": 2.1}}}]}